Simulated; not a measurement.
{"formula": "LaPtCuSn2", "space_group": "I-4m2", "property": "optical response and colour of a metal", "method": {"name": "r²SCAN", "program": "dft", "known_error": "In our tests on 21 metals, its reflectance near 633 nm missed the measured one by 4 percentage points in the median, but by 19 to 28 in copper, TiN and AuAl₂, and in an earlier test by 38 in VN."}, "notes": ["The spectrum is that of independent particles, without local fields or spin–orbit coupling. The free electrons' damping isn't calculated, but taken as 0.1 eV. The transitions between bands are smeared by 0.1 eV, and their lifetimes, which would smooth peaks and dips, are left out.", "A reflectance is a flat surface's at normal incidence, and the colour is that of its mirror reflection in daylight. They and ε are means over polarisations. The film is free-standing and has that mean ε, and the sunlight is AM1.5G. The sphere is far smaller than the wavelength, and a value for a range is a mean over photon energy.", "r²SCAN puts the filled d bands of Cu too high, so any transitions from them begin too low, in a true metal by some tenths of an eV. r²SCAN misplaces the f levels of La, so the transitions from or to them are unreliable.", "The lowest plasmon is taken as the first energy at which ε₁ rises through zero with an ε₂ under 2, or under 5 if that zero is sharp. The strongest peak of energy loss can lie far higher. Over 8 eV ε₁ often grazes zero, so the plasmon can be many eV wide, and another zero could have counted. Its energy hasn't been tested against measurement."], "caution": "The crystal's structure or ground state is in some doubt; see the notes after the results.", "structure": {"cell": {"a": 4.565, "c": 10.826}, "sites": [["La", "2a", 0, 0, 0], ["Pt", "2c", 0, 0.5, 0.25], ["Cu", "2d", 0, 0.5, 0.75], ["Sn", "4e", 0, 0, 0.3693]], "relaxed_in": "r²SCAN", "starting_structure": "a guess, made by putting other elements into a structure that a learned potential had relaxed, and scaling its cell"}, "values": {"unscreened_plasma_energy_of_free_electrons_eV": 5.12, "least_unscreened_plasma_energy_over_polarisations_eV": 4.78, "polarisation_of_plasmon_and_onset": "along c", "lowest_plasmon_eV": 12.69, "interband_onset_eV": null, "reflectance_percent": {"450 nm": 42, "550 nm": 46, "633 nm": 48, "650 nm": 48}, "permittivity_at_633_nm": {"ε1": 1.6, "ε2": 15}, "interband_ε2": {"0.5 eV": 28, "0.75 eV": 27, "1 eV": 18, "1.25 eV": 12, "1.5 eV": 15, "2 eV": 15, "3 eV": 11, "5 eV": 9.2}, "colour_CIELAB": {"L*": 74, "a*": 2, "b*": 5, "C*": 6}, "sunlight_absorbed_by_an_opaque_piece_percent": 46, "daylight_through_a_10_nm_film_percent": 33, "width_of_hyperbolic_range_eV": 0.0, "absorption_of_a_small_sphere_in_water_um2_per_um3": {"400 to 700 nm": 18, "700 to 1350 nm": 8.3}, "mean_interband_ε2_from_800_to_2500_nm": 19}, "ground_state": {"method": "r²SCAN", "program": "dft", "energy_above_hull_meV_per_atom": 91, "magnetic_order": "none"}, "notes_on_the_results": {"notes": ["The free electrons' plasma energy is 5.12 eV (4.8 across c and 5.7 along c). The plasmon is given for light polarised along c, where the crystal conducts best. That polarisation's ε₁ first rises through zero at 2.37 eV, but with an ε₂ of 10 that is too damped to count as a plasmon. The lowest zero that is sharp, or has little loss, is the plasmon at 12.69 eV.", "For light polarised along c, the ε₂ of the transitions between bands is already over 1 at 0.3 eV, the lowest energy that is looked at, so no onset is given. A clear window, in which it stays under 1 just above the plasmon, is looked for only where the plasmon lies under 5 eV.", "At 633 nm, by axis, ε is 3.7 + 16i across c and −2.8 + 13i along c. Depending on the polarisation, it reflects 47% across c and 51% along c, a contrast of 5 points by the unrounded values.", "The absorption of a small sphere of it in water has no strong, clear peak between 0.5 and 5 eV, but rises to 54 μm² per μm³ by 5 eV. The sphere's plasmon needs ε₁ near −3.5 and a small ε₂.", "From 1.39 eV to 2.36 eV, ε₁ is negative for one polarisation and positive for another, and that is the widest of several such stretches. But to count as hyperbolic it has to be larger in size than ε₂ in both, and no such range is 0.05 eV wide. Within that stretch it comes nearest at 1.85 eV, where ε is 3.3 + 15i across c and −3.0 + 13i along c.", "The remaining notes are on the crystal's structure and ground state.", "Another structure of this formula, one from OQMD in space group P2_1/m, lies 90 meV per atom below the crystal."]}, "run_times": {"this_property": ["r²SCAN single point with independent-particle optics (5 atoms, 512 k-points, 89 bands, k·p interpolation between the k-points): 2.4 min on 4 vCPUs (Intel Xeon)."]}}